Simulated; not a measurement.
{"formula": "CsKZrSe3", "space_group": "C2/c", "property": "refractive index and optical absorption", "method": {"name": "r²SCAN+rVV10 by independent particles, moved to HSE06's gap, without excitons, local fields, phonons or spin–orbit coupling", "program": "dft", "known_error": "In our tests on 54 crystals with direct gaps over 1.2 eV, it missed the refractive index measured below the gap by 3% on average, while Abbe numbers were about a quarter too high, and absorption near the edge was often only half the measured."}, "notes": ["The onsets share the error of HSE06's gap. In our tests on 150 semiconductors to which it gave 1 to 4 eV, HSE06 missed the measured gap by 0.3 eV on average, and was up to about 1 eV too narrow in ionic ones.", "Coordinates of k are in the reciprocal axes of the conventional cell.", "The remaining notes are on the crystal's structure and ground state.", "The gap in r²SCAN+rVV10 is typically 20 to 30% too narrow, by our tests."], "values": {"refractive_index_at_long_wavelengths": 2.22, "electronic_permittivity": 4.92, "refractive_index_at_589_nm": 2.43, "refractive_index_at_589_nm_by_polarisation": {"nearly perpendicular to the bc plane": 2.22, "along b": 2.47, "at 6° from c": 2.57}, "birefringence_at_long_wavelengths": 0.208, "birefringence_at_589_nm": 0.346, "abbe_number": null, "onset_of_direct_absorption_at_1_per_μm_eV": 2.56, "onset_above_band_gap_eV": 0.16, "onset_of_direct_absorption_at_10_per_μm_eV": 2.89, "direct_absorption_at_589_nm_per_μm": 0, "efficiency_of_an_ideal_solar_cell_0.5_μm_thick_by_direct_absorption_percent": 10.5}, "structure": {"cell": {"a": 7.657, "b": 15.474, "c": 7.197, "beta": 104.1}, "sites": [["Cs", "4e", 0, 0.254, 0.25], ["K", "4e", 0, 0.5893, 0.25], ["Zr", "4e", 0, 0.9527, 0.25], ["Se", "4e", 0, 0.7911, 0.25], ["Se", "8f", 0.2222, 0.0445, 0.5053]], "relaxed_in": "r²SCAN+rVV10", "starting_structure": "a calculated one from the Alexandria database"}, "ground_state": {"method": "r²SCAN+rVV10", "program": "dft", "energy_above_hull_meV_per_atom": 26, "magnetic_order": "none"}, "notes_on_the_results": {"notes": ["Every transition is moved up by 0.53 eV, which makes the least direct gap 2.56 eV, as in HSE06. The band gap in HSE06 is 2.40 eV, and without phonons nothing is absorbed between the two.", "The transition across r²SCAN+rVV10's least direct gap, at the zone-boundary point k = (0, 1, 0), is weak: its Kane energy 2|p|²/m is 0.34 eV, as a mean over polarisations. The first transition at that point whose mean Kane energy is 1 eV or more lies 1.32 eV higher.", "Some polarisation reaches 1 per μm at 2.56 eV, and at 2.78 eV all of them do, a spread of 0.22 eV. The first polarisation lies at 33° from c and the last along a, 73° apart.", "Up to 10 eV, the mean ε₂, smoothed by 0.1 eV, has peaks of 4.0 at 3.2 eV, 4.7 at 4.4 eV, 5.0 at 5.7 eV and 6.0 at 6.7 eV.", "The mean index rises by 0.3481 from 656 to 486 nm, for an Abbe number of 4.1, which doesn't count, since the crystal absorbs at or near those wavelengths.", "Sunlight (AM1.5G) offers 7.5 mA/cm² above the band gap of 2.40 eV, of which a film 500 nm thick on a mirror, with no reflection at its front, absorbs 5.5 by direct transitions. With only the radiative loss of a perfect absorber with that gap, a film's efficiency would be 10.5%."]}, "run_times": {"this_property": ["HSE06 single point with band energies (12 atoms, 24 k-points, bands at 4 k-points): 40 s on 16 vCPUs (Intel Xeon).", "r²SCAN+rVV10 single point with independent-particle optics (12 atoms, 45 k-points, 159 bands, k·p interpolation between the k-points): 2.7 min on 4 vCPUs (Intel Xeon).", "r²SCAN+rVV10 single point with independent-particle optics (12 atoms, 45 k-points, 1 k-point for the optics, 35 empty bands): 86 s on 4 vCPUs (Intel Xeon).", "Together these used 27 vCPU-minutes."]}}